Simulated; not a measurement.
{"formula": "Ba4PdO6", "space_group": "R-3c", "property": "spin–orbit splittings at the band edges", "method": {"name": "r²SCAN with spin–orbit coupling", "program": "dft", "known_error": "In our tests on 11 semiconductors with no atom heavier than tellurium, r²SCAN's split-off energies were typically 5% under the measured ones (in Carrier and Wei, arXiv:cond-mat/0403409), while its gaps are usually too narrow, and its spin splittings have had only one test against measurement (Sakano et al., arXiv:1205.3005)."}, "notes": ["The bands, and so the gap, were made self-consistent with spin–orbit coupling, with no atom moved.", "The crystal has an inversion, which with time reversal keeps every level twofold, so no band's spins are split.", "The remaining notes are on the crystal's structure and ground state.", "In our tests on compounds of Rh, Ir, Pd, Pt or Au with oxygen or a halogen, the gap in r²SCAN was typically 30 to 50% narrower than HSE06's, which may itself be too wide."], "structure": {"cell": {"a": 10.224, "c": 12.706}, "sites": [["Ba", "6a", 0, 0, 0.25], ["Ba", "18e", 0.3698, 0, 0.25], ["Pd", "6b", 0, 0, 0], ["O", "36f", 0.0216, 0.1766, 0.4058]], "relaxed_in": "r²SCAN", "starting_structure": "a calculated one from the Materials Project"}, "values": {"r²SCAN_gap_without_the_coupling_eV": 1.66, "r²SCAN_gap_with_the_coupling_eV": 1.66, "valence_top_at": "Γ", "conduction_bottom_at": "Γ", "valence_spin_splitting_meV": 0, "valence_spin_splitting_coefficient_α_eV_Å": 0, "conduction_spin_splitting_meV": 0, "conduction_spin_splitting_coefficient_α_eV_Å": 0}, "ground_state": {"method": "r²SCAN", "program": "dft", "energy_above_hull_meV_per_atom": 0, "magnetic_order": "none"}, "notes_on_the_results": {"notes": ["Without the coupling, neither edge is a threefold level that lies clear of the other bands, so no split-off energy is given."]}, "run_times": {"this_property": ["r²SCAN+SOC single point with band energies (22 atoms, 32 k-points, with a search for the band edges over many further k-points): 21 s on 16 vCPUs (AMD EPYC)."]}}